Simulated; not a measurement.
{"formula": "Li2AgSn", "space_group": "Fm-3m", "property": "orbital make-up of the electronic states", "method": {"name": "r²SCAN, with Löwdin's projections of the states", "program": "our DFT code", "known_error": "In our tests on 61 crystals, our DFT code and VASP agreed within 0.05 eV on a centre and 1 point on a share nine times in ten, but another choice of orbitals often changes a share by 10 to 60% of itself, and typically moves a centre by 0.1 eV, or by 0.3 for an early metal's d and 0.7 for a metal's p."}, "notes": ["Our DFT code projects the states on free atoms' orbitals, made orthogonal by Löwdin's method, and our own script averages over energy, so counts and shares are approximate.", "A shell's centre is the mean energy of the middle 80% of its filled states, over all its element's atoms, and its marks are the means around their 10% and 90% points. Its count includes its share of the bonds, so a formally empty shell has one too.", "Energies are from the Fermi level, and states are counted down to −12 eV, or −17 for Sn 5s and Sn 5p. A shell may have gaps between its marks, so its centre is a mean and needn't be a level. Weight in a distant band can pull a mark far out, and the centre too.", "Densities of states are of both spins, and are converged to about 5%, except beside narrow peaks and in dips. Those at the Fermi level are averaged over about 0.1 eV, so beside a steep edge they take in its tail.", "The rest of the states lies in shells that aren't named, such as most elements' outer s, or in no orbital, as between the atoms. Most metals' empty p shells aren't projected on, so their neighbours' counts and shares take in part of that weight.", "These states are calculated without spin–orbit coupling, which would split Sn 5p.", "The remaining notes are on the crystal's structure and ground state.", "A real form can lie above another if it is made at high pressure or temperature. DFT can also misrank two forms, as r²SCAN puts rutile above anatase, and hcp Co above bcc."], "structure": {"cell": {"a": 6.48}, "sites": [["Li", "8c", 0.25, 0.25, 0.25], ["Ag", "4a", 0, 0, 0], ["Sn", "4b", 0.5, 0.5, 0.5]], "relaxed_in": "r²SCAN", "starting_structure": "a calculated one from the Materials Project"}, "values": {"filled_shells": {"Ag 4d": {"electrons_per_atom": 9.9, "centre_eV": -4.88, "lower_mark_eV": -5.1, "upper_mark_eV": -4.3}, "Sn 5s": {"electrons_per_atom": 1.6, "centre_eV": -7.31, "lower_mark_eV": -8.4, "upper_mark_eV": -2.7}, "Sn 5p": {"electrons_per_atom": 3.6, "centre_eV": -2.19, "lower_mark_eV": -4.9, "upper_mark_eV": -0.4}}, "states_at_the_fermi_level_per_eV_per_atom": 0.28, "mean_states_per_eV_per_atom_in_ranges_from_the_fermi_level": {"−1.5 to 0 eV": 0.31, "−0.3 to 0 eV": 0.29, "0 to 0.3 eV": 0.28, "0 to 1.5 eV": 0.24}, "shares_at_the_fermi_level_percent": {"Sn 5p": 69, "Ag 4d": 6, "Sn 5s": 3, "the rest": 21}, "states_at_the_fermi_level_per_eV_per_atom_of_its_element": {"Ag 4d": 0.065, "Sn 5s": 0.038, "Sn 5p": 0.78}}, "ground_state": {"method": "r²SCAN", "program": "our DFT code", "energy_above_hull_meV_per_atom": 88, "magnetic_order": "none"}, "notes_on_the_results": {"notes": ["Within 1.5 eV of the Fermi level the density of states, per eV and atom and averaged over about 0.1 eV, is highest (0.35) at the lower end of that range. Within 1.5 eV of the Fermi level it is lowest (0.096) at +1.40 eV.", "The remaining notes are on the crystal's structure and ground state.", "The crystal lies 88 meV per atom above another structure of this formula, a measured one (COD 1509448) in space group F-43m."]}, "run_times": {"this_property": ["Our DFT code, r²SCAN single point with density of states (4 atoms, 10×10×10 k-mesh, 18×18×18 k-mesh for the density of states): 8 s on 4 vCPUs (AMD EPYC)."]}}